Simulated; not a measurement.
{"formula": "ScCoAl", "space_group": "Pnma", "property": "electric field gradients and quadrupole couplings", "method": {"name": "r²SCAN", "program": "dft", "known_error": "In our tests on 74 crystals, none a known magnet or with a U, 83 quadrupole couplings lay typically 10% from the measured ones, but small ones can be far off, and in four salts with nearly degenerate d orbitals Fe's Mössbauer splittings were mostly 1.6 to 3 times too large."}, "notes": ["The gradients are for atoms at rest. Vzz is the tensor's principal value of largest size. A coupling is the size of eQVzz/h, for the isotope's tabulated quadrupole moment Q (Stone, IAEA, INDC(NDS)-0833, 2021).", "The gradients are those of the magnetic state, whose order, uneven filling of the orbitals or slight distortion can give a site a gradient or an asymmetry that the structure's symmetry forbids. Where it makes a site's atoms differ, the largest is given. An NQR line leaves out the hyperfine field of that order, which would split it.", "The remaining notes are on the crystal's structure and ground state.", "r²SCAN puts the magnetic metals Cr, Fe and Co too low in energy beside many of their compounds, so one that has been made can seem unstable, most of all where that element is among its competing phases."], "caution": "Some of these results are doubtful; see the notes after them.", "values": {"sites": {"Sc": {"Vzz_1e21_V_per_m2": 1.68, "asymmetry": 0.72, "isotope": "45Sc", "quadrupole_coupling_size_MHz": 8.94, "highest_NQR_line_MHz": 1.81}, "Co": {"Vzz_1e21_V_per_m2": 3.0, "asymmetry": 0.57, "isotope": "59Co", "quadrupole_coupling_size_MHz": 30.5, "highest_NQR_line_MHz": 6.31}, "Al": {"Vzz_1e21_V_per_m2": -1.89, "asymmetry": 0.04, "Vzz_axis": "at 57° to its shortest bond (to Co)", "isotope": "27Al", "quadrupole_coupling_size_MHz": 6.69, "highest_NQR_line_MHz": 2.01}}}, "structure": {"cell": {"a": 6.296, "b": 3.91, "c": 7.607}, "sites": [["Sc", "4c", 0.03, 0.25, 0.175], ["Co", "4c", 0.2635, 0.25, 0.8624], ["Al", "4c", 0.1424, 0.25, 0.5522]], "relaxed_in": "r²SCAN", "starting_structure": "a calculated one from the Open Quantum Materials Database"}, "ground_state": {"method": "r²SCAN", "program": "dft", "energy_above_hull_meV_per_atom": 55, "magnetic_order": "antiferromagnetic"}, "notes_on_the_results": {"notes": ["Among the atoms of Al, Vzz lies along 2 different directions.", "By Löwdin's projections, Al's p orbital along the axis of Vzz holds 0.97 electrons, and the two across it 0.81 each on average. These counts move charge from anions to cations, so they compare only between sites with like neighbours, and to about 0.03 electron. In our tests an imbalance of under 0.2 electron followed the gradient poorly.", "At Sc and Co, a coarser mesh of k-points may change the gradient by up to a quarter, or by 0.04 × 10²¹ V/m² where it is small.", "The remaining notes are on the crystal's structure and ground state.", "Another structure of this formula, one from the Materials Project in space group Amm2, lies 18 meV per atom below the crystal.", "DFT often gives a metal weak moments that the real one lacks, so this one's may not be real.", "In its magnetic order, a distortion strains the crystal by up to 0.3%, which is averaged out in the structure that is given."]}, "run_times": {"this_property": ["r²SCAN single point with electric field gradients, 2 runs (24 atoms, spin-polarised): 1.9 min (252 k-points) and 3.4 min (560 k-points) on 16 vCPUs (Intel Xeon).", "r²SCAN single point (24 atoms, 240 k-points, spin-polarised): 1.9 min on 16 vCPUs (Intel Xeon).", "Together these used 1.9 vCPU-hours."]}}